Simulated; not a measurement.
{"property": "local vibrational modes of a defect", "host": "bulk 2H-MoS₂", "formula": "MoS2", "defect": "C on a site of S paired with an interstitial H", "symbol": "C_S–H_i", "charge": "-1", "space_group_of_the_host": "P6_3/mmc", "series": ["Local modes of an interstitial H paired with another defect, in bulk 2H-MoS₂", "Local modes of C_S–H_i in bulk 2H-MoS₂, by charge", "Local modes of C_S–H_i(-1) across hosts"], "method": "Every value is calculated by DFT, and not measured, in the plane-wave PAW program VASP 6.6.1, and is in the meta-GGA r²SCAN unless it's under another method's name. The cell has 72 sites, on the measured lattice (Physical Review B 65, 0921051, 2002), with one mean-value k-point, a cutoff of 500 eV and the PAW files C_GW_new, H_GW, Mo_sv_GW and S_GW. Its charge has a uniform background, and its forces no correction for that. Each run began with a rough one in PBEsol, from neutral atoms, whose mismatch in charge can set off a BRMIX warning there. The form and spin that it starts from were the lowest at this charge in HSE06, in a search of many sites, shapes and spins in our DFT code, on an earlier build, in which this charge is stable for some Fermi levels. That leaves out states whose carrier spreads into the host's bands. Such a search misses a lower form in about 4% of cases. r²SCAN relaxed that start, and moved each light atom (H#1 and C#2) by ±0.02 Å along three axes. The other force constants began as the perfect supercell's in r²SCAN, with guessed springs for new bonds. Those that a local mode needs were then calculated, by further moves along it, until at least 95% of it lay along calculated moves. That analysis is by our own code. To compare methods, the screened hybrid HSE06 and the GGAs PBEsol and RPBE were each set to relax the defect in that cell, and to move it there along the highest of those modes, up to three (only the highest of a degenerate set), allowing for a small change in their shape. All keep that one lattice. Each method's own would change its values. A stretch's anharmonic levels solve Schrödinger's equation on r²SCAN's curve along that mode alone. That leaves out its coupling to bends, rotation and the neighbours' own motion, which matters most for H between two atoms or in a strong hydrogen bond. There is no dispersion term, spin–orbit coupling, temperature or zero-point expansion of the lattice.", "lab_check": "For modes of H, r²SCAN passed a check against 43 measured lines, mostly stretches, in Si, Ge, III–V and II–VI compounds and oxides. Taking the anharmonic fundamental where one is given, it was 3.3% off on average and 12% at worst, and its changes between defects in one host were 15% off, with the right sign in all 61 that were over 3%. Ten of those stretches have only a harmonic value, which was 5% too high on average. With the same anharmonic shifts, HSE06 was about 4% off (mostly too high), PBEsol 6% (mostly too low) and RPBE 3%. For modes of heavier atoms, r²SCAN passed a check against 45 measured lines in semiconductors, with none in an oxide. It found no mode for one. Its harmonic values of the rest were 2.0% off on average and 9% at worst, and its changes between defects in one host were 8% off, with the right sign in 269 of the 270 that were over 3%. HSE06 was about 2% off, and PBEsol and RPBE 3 to 4% too low. Over both H and heavier atoms, 45 isotope shifts were 4.6% off. Most of the measured lines were read in abstracts, reviews and tables, and no mode in a gap of the host's bands was among them.", "known_error": "In 95 defects in oxides, nitrides and other crystals with wide gaps, a cell of about twice this size changed local modes by 0.5% on average and 2.6% at most, but for one that relaxed otherwise. A 2×2×2 k-mesh changed those of about 120 defects by 0.2% on average and 3% at most. Harder PAW files at 950 eV changed 115 defects' modes by 0.5% on average and 7% at most. Moving every atom changed three defects' by at most 0.2%. A mode near a band's edge can count as local in one cell and not in another, and one can be missed if it's weakly localised, above all in a gap, or if it lies mostly on a displaced neighbour. Under 1,000 cm⁻¹ HSE06's values, which come from its forces, are now and then rough. ", "definitions": "A local mode here lies outside the perfect crystal's phonon bands (over 1% above their top, or in a gap and 2.5% clear of them), and has at least 30% of its kinetic energy on the light atoms and their neighbours. The defect's other atoms may have modes of their own, which are given apart, and only where they were calculated and lie over 2% above the bands. The point group is that of the atoms within about 3 Å of the defect, to 0.05 Å. Modes that it makes degenerate are given as one, at their mean, since the cell's shape and its k-points can split them, and can lower the point group too. Wavenumbers are harmonic unless they're called anharmonic, and are for each element's commonest isotope. Whether a mode shows in infrared absorption or Raman scattering isn't calculated. A light atom's force constants and own wavenumbers are with every other atom held, along its three principal axes, and aren't lines of a spectrum. Its quartiles are those of the wavenumbers among which its kinetic energy along that axis is shared once all atoms move. Inside the host's bands these are rough, since they rest mostly on the perfect crystal's force constants, and are no sharp lines. A small v is a vacancy.", "notes": ["In its shape's description a list of an atom's neighbours stops at twelve, so more can lie within its range of lengths."], "structure_in_r²SCAN": {"shape": "One H lies between the sites, with 1 C at 1.09 Å, 3 Mo at 2.86 Å and 8 S at 3.02 to 3.18 Å. One C lies 0.45 Å from a 3-fold site of S, with 1 H at 1.09 Å and 3 Mo at 2.12 Å. Those two atoms are 1.09 Å apart.", "point_group": "C3v", "atoms_Å": {"H#1": "0.000 0.000 0.000", "C#2": "-0.001 -0.001 1.091", "Mo#3": "-1.543 -0.891 2.233", "Mo#4": "0.000 1.779 2.234", "Mo#5": "1.543 -0.891 2.233"}, "largest_force_left_eV/Å": 0.005}, "electrons_in_r²SCAN": {"net_spin_μB": 0, "least_gap_within_one_spin_at_the_k_point_eV": 1.31, "energies_of_other_net_spins_above_it_unrelaxed_eV": {"2 μB": 1.33}}, "top_of_the_host's_phonon_bands_in_r²SCAN": "476 cm⁻¹, from the force constants of a perfect cell of 120 sites. Those lack the long-range field of the longest longitudinal optical waves, which may lie higher, or in a gap. Without that field a gap among the optical bands can also close, and a mode in it then isn't listed.", "local_modes": [{"r²SCAN_wavenumber_cm⁻¹": 3093, "degeneracy": 1, "lies": "550% above the host's phonon bands", "motion": "It mainly stretches C#2–H#1.", "shares_of_its_kinetic_energy": {"H#1": 0.92, "C#2": 0.08}, "moves_for_a_longest_of_1": {"H#1": "0.00 0.00 -1.00", "C#2": "0.00 0.00 0.09"}, "changes_of_bonds_with_those_moves": {"H#1–C#2": 1.09}, "direction_of_H#1's_move": "0° from the c axis", "isotopes_in_r²SCAN": [{"change": "D in place of H at H#1", "wavenumber_cm⁻¹": 2276, "shift_cm⁻¹": -816.5, "ratio_of_H's_to_D's": 1.359}, {"change": "¹³C in place of ¹²C at C#2", "wavenumber_cm⁻¹": 3083, "shift_cm⁻¹": -9.5}], "anharmonic_in_r²SCAN": {"fundamental_cm⁻¹": 2963, "change_from_the_harmonic_%": -4.2, "first_overtone_cm⁻¹": 5794, "fundamental_with_D_cm⁻¹": 2206, "ratio_of_H's_to_D's": 1.343, "change_in_C#2–H#1_in_Å_and_energy_in_eV": ["-0.276 2.231", "-0.138 0.409", "0.000 0.000", "0.138 0.239", "0.276 0.749", "0.413 1.337"]}, "by_method_cm⁻¹": {"r²SCAN": 3093, "HSE06": 3131, "PBEsol": 2992, "RPBE": 3070}, "methods'_range_as_%_of_their_mean": 4.5}, {"r²SCAN_wavenumber_cm⁻¹": 847, "degeneracy": 2, "split_in_this_cell_into_cm⁻¹": [847, 846], "lies": "78% above the host's phonon bands", "motion": "H#1 moves across its bond to C#2: a bend, or wag.", "shares_of_its_kinetic_energy": {"H#1": 0.88, "C#2": 0.11}, "isotopes_in_r²SCAN": [{"change": "D in place of H at H#1", "no_value": "It then mixes with other modes, or no longer counts as local."}, {"change": "¹³C in place of ¹²C at C#2", "wavenumber_cm⁻¹": 843, "shift_cm⁻¹": -3.5}], "by_method_cm⁻¹": {"r²SCAN": 847, "HSE06": 871, "PBEsol": 811, "RPBE": 834}, "methods'_range_as_%_of_their_mean": 7.1}, {"r²SCAN_wavenumber_cm⁻¹": 627, "degeneracy": 1, "lies": "32% above the host's phonon bands", "shares_of_its_kinetic_energy": {"C#2": 0.83, "H#1": 0.07, "Mo#3": 0.03, "Mo#4": 0.03, "Mo#5": 0.03}, "moves_for_a_longest_of_1": {"H#1": "0.02 0.01 -1.00", "C#2": "0.01 0.00 -0.98", "Mo#3": "-0.03 -0.02 0.05", "Mo#4": "0.00 0.03 0.05", "Mo#5": "0.03 -0.02 0.05"}, "changes_of_bonds_with_those_moves": {"C#2–Mo#3": 0.59, "C#2–Mo#4": 0.59, "C#2–Mo#5": 0.58}, "direction_of_C#2's_move": "0° from the c axis", "isotopes_in_r²SCAN": [{"change": "D in place of H at H#1", "wavenumber_cm⁻¹": 605, "shift_cm⁻¹": -22.0, "ratio_of_H's_to_D's": 1.036}, {"change": "¹³C in place of ¹²C at C#2", "wavenumber_cm⁻¹": 607, "shift_cm⁻¹": -20.4}], "by_method_cm⁻¹": {"r²SCAN": 627, "HSE06": 638, "PBEsol": 612, "RPBE": 612}, "methods'_range_as_%_of_their_mean": 4.3}, {"r²SCAN_wavenumber_cm⁻¹": 548, "degeneracy": 2, "split_in_this_cell_into_cm⁻¹": [550, 546], "lies": "15% above the host's phonon bands", "shares_of_its_kinetic_energy": {"C#2": 0.8, "H#1": 0.1, "Mo#4": 0.03, "Mo#5": 0.03, "Mo#3": 0.03}, "isotopes_in_r²SCAN": [{"change": "D in place of H at H#1", "wavenumber_cm⁻¹": 503, "shift_cm⁻¹": -45.1, "ratio_of_H's_to_D's": 1.09}, {"change": "¹³C in place of ¹²C at C#2", "wavenumber_cm⁻¹": 530, "shift_cm⁻¹": -17.4}]}, {"r²SCAN_wavenumber_cm⁻¹": 248, "degeneracy": 1, "lies": "in the gap between the host's phonon bands, from 241 to 287 cm⁻¹", "motion": "It's mostly a motion of other atoms, with under a tenth of its kinetic energy on H#1 and C#2.", "shares_of_its_kinetic_energy": {"Mo#3": 0.18, "Mo#5": 0.17, "Mo#4": 0.15}, "moves_for_a_longest_of_1": {"H#1": "0.00 0.00 0.62", "C#2": "0.00 0.00 0.64", "Mo#3": "-0.90 -0.44 0.06", "Mo#4": "0.03 0.90 0.05", "Mo#5": "0.89 -0.40 0.05"}, "changes_of_bonds_with_those_moves": {"C#2–Mo#3": 0.52, "C#2–Mo#4": 0.44, "C#2–Mo#5": 0.5}}], "light_atoms_in_r²SCAN": [{"atom": "H#1", "neighbours_Å": {"C#2": 1.091}, "principal_axes": [{"axis": "0.00 0.00 1.00", "force_constant_eV/Å²": 32.7, "own_wavenumber_cm⁻¹": 2972, "quartiles_cm⁻¹": [3090, 3090, 3090]}, {"axis": "0.96 -0.27 0.00", "force_constant_eV/Å²": 2.46, "own_wavenumber_cm⁻¹": 815, "quartiles_cm⁻¹": [850, 850, 850]}, {"axis": "0.27 0.96 0.00", "force_constant_eV/Å²": 2.46, "own_wavenumber_cm⁻¹": 815, "quartiles_cm⁻¹": [850, 850, 850]}], "harmonic_zero_point_energy_saved_by_D_meV": 81}, {"atom": "C#2", "neighbours_Å": {"H#1": 1.091, "Mo#3": 2.115, "Mo#4": 2.115, "Mo#5": 2.116}, "principal_axes": [{"axis": "0.00 0.00 1.00", "force_constant_eV/Å²": 48.4, "own_wavenumber_cm⁻¹": 1048, "quartiles_cm⁻¹": [630, 630, 630]}, {"axis": "0.99 0.12 0.00", "force_constant_eV/Å²": 14.5, "own_wavenumber_cm⁻¹": 574, "quartiles_cm⁻¹": [550, 550, 550]}, {"axis": "-0.12 0.99 0.00", "force_constant_eV/Å²": 14.3, "own_wavenumber_cm⁻¹": 570, "quartiles_cm⁻¹": [550, 550, 550]}]}], "bonds_by_method_Å": {"H#1–C#2": {"r²SCAN": 1.091, "HSE06": 1.089, "PBEsol": 1.103, "RPBE": 1.093}}, "host_crystal": {"primitive_cell_Å": ["3.1690 0.0000 0.0000", "-1.5845 2.7444 0.0000", "0.0000 0.0000 12.3240"], "supercell_matrices": {"72 sites": [[2, 4, 0], [2, -2, 0], [-1, 0, -1]]}}, "run_times": ["r²SCAN relaxation, force constants and local modes, in VASP, in the small cell (73 atoms): 4,159 s on 16 vCPUs (AMD EPYC).", "HSE06 relaxation and displacements, in VASP, in the small cell (73 atoms): 4,323 s on 32 vCPUs (AMD EPYC).", "PBEsol relaxation and displacements, in VASP, in the small cell (73 atoms): 549 s on 16 vCPUs (AMD EPYC).", "RPBE relaxation and displacements, in VASP, in the small cell (73 atoms): 755 s on 16 vCPUs (AMD EPYC).", "r²SCAN single point at another spin, in VASP, in the small cell (73 atoms): 172 s on 16 vCPUs (AMD EPYC)."]}